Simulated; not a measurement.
{"formula": "Ta4VS8", "space_group": "P6_3/mmc", "property": "relaxed structure and formation energy", "method": {"name": "r²SCAN", "program": "dft", "known_error": "On magnetic metals in our tests, it missed measured formation enthalpies by 0.08 eV per atom and volumes by 2% on average. Its competing phases and elements may have used any of our builds. Put on one zero, their energies agreed within 0.13 meV per atom in nine of ten, but about one magnetic run in fifty ended in another state."}, "notes": ["A learned potential took the relaxation's first steps, and DFT finished it. No distortion of lower symmetry was looked for, except any that an order of spins or orbitals brings, so the crystal may be unstable against one.", "The values with spin–orbit coupling rest on a further run, with no atom moved and the spins started along c. All the others leave it out.", "The hull is built from a list of measured and predicted phases of these elements, in the same method. Most of those were relaxed by a learned potential and then loosely by DFT, which in a few left the potential's cell as it was.", "In our tests the cohesive energies of 22 transition metals missed by 0.4 eV per atom on average, and a compound carries its elements' errors in proportion.", "The states at the Fermi level are averaged over about 0.1 eV.", "A label such as Ta1 counts that element's sites, in the structure's order.", "The formation energy is relative to bcc Ta, bcc V and orthorhombic S₈.", "Our list of phases has no other structure of this formula, so none was compared.", "Without a U, r²SCAN can turn an insulating sulfide or selenide with moments into a metal, as r²SCAN did GaV₄S₈ in our tests, though most such metals had no gap in HSE06 either.", "r²SCAN can give a metal moments that are too large, or that the real one lacks, and can choose the wrong order."], "caution": "Some of these results are doubtful; see the notes after them.", "values": {"formation_energy_eV_per_atom": -1.328, "energy_above_hull_meV_per_atom": 0, "cohesive_energy_eV_per_atom": 5.95, "band_gap_eV": 0.0, "states_at_fermi_level_per_eV_per_atom": 0.32, "unenhanced_sommerfeld_coefficient_mJ_per_K2_per_mol_of_atoms": 0.76, "density_g_per_cm3": 7.29, "volume_Å3_per_atom": 18.07, "magnetic_order": "antiferromagnetic", "kind_of_order_is_decided_in_this_method": false, "net_moment_μB_per_formula_unit": 0.0, "formation_energy_with_spin_orbit_eV_per_atom": -1.321, "band_gap_with_spin_orbit_eV": 0.0, "states_at_fermi_level_with_spin_orbit_per_eV_per_atom": 0.32, "dimensions_of_bonding": 3, "is_polar": false, "nearest_neighbours_Å": {"V–S": 2.44, "Ta–S": 2.45}, "neighbours": {"Ta1": "6 S at 2.47 Å, 2 V at 3.07 Å and 6 Ta at 3.32 Å [TaS₆ trigonal prism]", "Ta2": "6 S (2 at 2.45 and 4 at 2.49 Å) and 6 Ta (2 at 3.22, 2 at 3.32 and 2 at 3.42 Å) [TaS₆ trigonal prism]", "V": "6 S at 2.44 Å and 2 Ta at 3.07 Å [VS₆ octahedron, angles 86 to 94°]", "S1": "3 Ta at 2.45 Å", "S2": "1 V at 2.44 Å and 3 Ta (1 at 2.47 and 2 at 2.49 Å)"}, "lowest_mixture_of_other_formulas": [{"formula": "Ta3VS6", "space_group": "P6_322", "share_of_atoms": 0.769, "formation_energy_eV_per_atom": -1.354, "structure_is_from": "the Materials Project"}, {"formula": "TaS2", "space_group": "P6_3/mmc", "share_of_atoms": 0.231, "formation_energy_eV_per_atom": -1.2, "structure_is_from": "the Materials Project"}], "energy_above_that_mixture_meV_per_atom": -9}, "structure": {"cell": {"a": 6.645, "c": 12.285}, "sites": [["Ta", "2b", 0, 0, 0.25], ["Ta", "6h", 0.4951, 0.9902, 0.25], ["V", "2a", 0, 0, 0], ["S", "4f", "1/3", "2/3", 0.1209], ["S", "12k", 0.1668, 0.3336, 0.6231]], "relaxed_in": "r²SCAN", "before_relaxation": {"source": "a guess, made by putting other elements into another crystal's structure, and relaxing or resizing it with learned potentials", "space_group": "P6_3/mmc", "cell": {"a": 6.644, "c": 12.362}, "sites": [["Ta", "2b", 0, 0, 0.25], ["Ta", "6h", 0.4926, 0.9852, 0.25], ["V", "2a", 0, 0, 0], ["S", "4f", "1/3", "2/3", 0.1202], ["S", "12k", 0.1678, 0.3356, 0.6243]]}}, "notes_on_the_results": {"notes": ["Through its 6 S, Ta1 shares faces with 2 V, and edges with 6 Ta. Through its 6 S, Ta2 shares edges with 6 Ta, and corners with 4 V. Through its 6 S, V shares faces with 2 Ta, and corners with 12 Ta.", "The relaxed crystal is itself among the listed phases, one built by analogy with a form of MnTa₄S₈.", "The magnetic order is undecided, since the lowest states are too close to rank with confidence."]}, "run_times": {"relaxation_and_ground_state": ["The learned potential PET-OMat, first guess at the structure, which DFT may not use (26 atoms): 12 s on 4 vCPUs (AMD EPYC).", "r²SCAN single point, 5 runs (26 atoms): from 14 s (32 k-points, spin-polarised, light settings) to 28 s (32 k-points, spin-polarised) on 4 vCPUs (AMD EPYC), summing to 1.7 min.", "r²SCAN single point, 16 runs (spin-polarised): from 9 s (26 atoms, 81 k-points, light settings) to 91 s (52 atoms, 128 k-points) on 16 vCPUs (AMD EPYC), summing to 8.7 min.", "r²SCAN relaxation, 6 runs (spin-polarised): from 24 s (26 atoms, 108 k-points, 6 steps) to 2.6 min (52 atoms, 96 k-points, 4 steps) on 16 vCPUs (AMD EPYC), summing to 8.3 min.", "r²SCAN single point with band energies (52 atoms, 128 k-points, bands at 46 k-points, spin-polarised): 2.5 min on 16 vCPUs (AMD EPYC).", "r²SCAN single point with density of states (52 atoms, 50 k-points, 400-point k-mesh for the density of states, spin-polarised): 94 s on 16 vCPUs (AMD EPYC).", "r²SCAN+SOC single point with density of states (52 atoms, 50 k-points, 400-point k-mesh for the density of states): 4.0 min on 16 vCPUs (AMD EPYC).", "Together these used 6.8 vCPU-hours."]}}